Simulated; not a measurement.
{"formula": "MnIr3", "space_group": "Pm-3m", "property": "altermagnetism and spin splitting", "method": {"name": "r²SCAN", "program": "dft", "known_error": "Its classing of a given order agreed with a second analysis for all 137 antiferromagnets in our tests, so it is as sure as the calculated order and structure."}, "notes": ["The values leave out spin–orbit coupling.", "The remaining notes are on the crystal's structure and ground state.", "r²SCAN can give a metal moments that are too large, or that the real one lacks, and can choose the wrong order."], "caution": "The crystal's structure or ground state is in some doubt; see the notes after the results.", "values": {"is_altermagnet": false, "largest_spin_moment_within_a_sphere_μB": 3.41}, "structure": {"cell": {"a": 3.819}, "sites": [["Mn", "1a", 0, 0, 0], ["Ir", "3c", 0, 0.5, 0.5]], "relaxed_in": "r²SCAN", "starting_structure": "a calculated one from the Open Quantum Materials Database"}, "ground_state": {"method": "r²SCAN", "program": "dft", "energy_above_hull_meV_per_atom": 29, "magnetic_order": "antiferromagnetic"}, "notes_on_the_results": {"notes": ["In the calculated order, spins are opposed in 1/3 of the Mn–Mn pairs at 3.82 Å and in 2/3 at 5.40 Å. The real crystal's pattern can be another.", "It isn't an altermagnet, since a translation takes one spin's atoms to the other's, which makes the two spins' bands the same at every k-point. None of the orders that were searched is one.", "The remaining notes are on the crystal's structure and ground state.", "Another structure of this formula, one built by analogy with a form of FeIr₃, in space group I4/mmm, lies 13 meV per atom below the crystal.", "In its magnetic order, a distortion strains the crystal by up to 0.6%, which is averaged out in the structure that is given."]}}